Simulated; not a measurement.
{"formula": "Nb2VIr9", "space_group": "P4/mmm", "property": "optical response and colour of a metal", "method": {"name": "r²SCAN", "program": "dft", "known_error": "In our tests on 21 metals, its reflectance near 633 nm missed the measured one by 4 percentage points in the median, but by 19 to 28 in copper, TiN and AuAl₂, and in an earlier test by 38 in VN."}, "notes": ["The spectrum is that of independent particles, without local fields or spin–orbit coupling. The free electrons' damping isn't calculated, but taken as 0.1 eV. The transitions between bands are smeared by 0.1 eV, and their lifetimes, which would smooth peaks and dips, are left out.", "A reflectance is a flat surface's at normal incidence, and the colour is that of its mirror reflection in daylight. They and ε are means over polarisations. The film is free-standing and has that mean ε, and the sunlight is AM1.5G. The sphere is far smaller than the wavelength, and a value for a range is a mean over photon energy.", "The lowest plasmon is taken as the first energy at which ε₁ rises through zero with an ε₂ under 2, or under 5 if that zero is sharp."], "structure": {"cell": {"a": 3.87, "c": 11.611}, "sites": [["Nb", "2g", 0, 0, 0.3309], ["V", "1a", 0, 0, 0], ["Ir", "1c", 0.5, 0.5, 0], ["Ir", "2e", 0, 0.5, 0.5], ["Ir", "2h", 0.5, 0.5, 0.3315], ["Ir", "4i", 0, 0.5, 0.1612]], "relaxed_in": "r²SCAN", "starting_structure": "a calculated one from the Alexandria database"}, "values": {"unscreened_plasma_energy_of_free_electrons_eV": 5.21, "least_unscreened_plasma_energy_over_polarisations_eV": 4.87, "polarisation_of_plasmon_and_onset": "none, as they are those of the mean ε", "lowest_plasmon_eV": null, "interband_onset_eV": null, "reflectance_percent": {"450 nm": 64, "550 nm": 64, "633 nm": 64, "650 nm": 64}, "permittivity_at_633_nm": {"ε1": 9.3, "ε2": 48}, "interband_ε2": {"0.5 eV": 27, "0.75 eV": 38, "1 eV": 36, "1.25 eV": 49, "1.5 eV": 45, "2 eV": 47, "3 eV": 36, "5 eV": 12}, "colour_CIELAB": {"L*": 84, "a*": 1, "b*": 0, "C*": 1}, "sunlight_absorbed_by_an_opaque_piece_percent": 36, "daylight_through_a_10_nm_film_percent": 9, "width_of_hyperbolic_range_eV": 0.0, "absorption_of_a_small_sphere_in_water_um2_per_um3": {"400 to 700 nm": 6.3, "700 to 1350 nm": 2.5}, "mean_interband_ε2_from_800_to_2500_nm": 40}, "ground_state": {"method": "r²SCAN", "program": "dft", "energy_above_hull_meV_per_atom": 20, "magnetic_order": "none"}, "notes_on_the_results": {"notes": ["The free electrons' plasma energy is 5.21 eV (5.4 across c and 4.9 along c). The mean ε₁ first rises through zero at 0.68 eV, but with an ε₂ of 43 that is too damped to count as a plasmon. The mean ε has no plasmon up to 24 eV.", "Up to 8 eV, the mean ε₂ of the transitions between bands has a local peak of 48 at 1.3 eV. It is already over 1 at 0.3 eV, the lowest energy that is looked at, so no onset is given.", "At 633 nm, depending on the polarisation, it reflects 64% across c and 66% along c, a contrast of 2 points.", "The absorption of a small sphere of it in water has no strong, clear peak between 0.5 and 5 eV, but rises to 34 μm² per μm³ by 5 eV. The sphere's plasmon needs ε₁ near −3.5 and a small ε₂.", "From 2.25 eV to 2.47 eV, ε₁ is negative for one polarisation and positive for another, and that is the widest of several such stretches. But to count as hyperbolic it has to be larger in size than ε₂ in both, and no such range is 0.05 eV wide. Within that stretch it comes nearest at 2.36 eV, where ε is 3.3 + 40i across c and −0.54 + 41i along c."]}, "run_times": {"this_property": ["r²SCAN single point with independent-particle optics (12 atoms, 384 k-points, 192-point k-mesh for the optics, 212 bands, k·p interpolation between the k-points): 2.5 min on 4 vCPUs (AMD EPYC)."]}}